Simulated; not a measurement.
{"formula": "Sc5RhAg4", "space_group": "P4/mmm", "property": "optical response and colour of a metal", "method": {"name": "r²SCAN", "program": "dft", "known_error": "In our tests on 21 metals, its reflectance near 633 nm missed the measured one by 4 percentage points in the median, but by 19 to 28 in copper, TiN and AuAl₂, and in an earlier test by 38 in VN."}, "notes": ["The spectrum is that of independent particles, without local fields or spin–orbit coupling. The free electrons' damping isn't calculated, but taken as 0.1 eV. The transitions between bands are smeared by 0.1 eV, and their lifetimes, which would smooth peaks and dips, are left out.", "A reflectance is a flat surface's at normal incidence, and the colour is that of its mirror reflection in daylight. They and ε are means over polarisations. The film is free-standing and has that mean ε, and the sunlight is AM1.5G. The sphere is far smaller than the wavelength, and a value for a range is a mean over photon energy. The dip is the lowest clear local minimum from 390 to 750 nm, and its place is only rough.", "r²SCAN puts the filled d bands of Ag too high, so any transitions from them begin too low, in a true metal by some tenths of an eV.", "The lowest plasmon is taken as the first energy at which ε₁ rises through zero with an ε₂ under 2, or under 5 if that zero is sharp. The strongest peak of energy loss can lie far higher. Over 8 eV ε₁ often grazes zero, so the plasmon can be many eV wide, and another zero could have counted. Its energy hasn't been tested against measurement."], "values": {"unscreened_plasma_energy_of_free_electrons_eV": 4.99, "least_unscreened_plasma_energy_over_polarisations_eV": 4.29, "polarisation_of_plasmon_and_onset": "across c", "lowest_plasmon_eV": 11.37, "interband_onset_eV": null, "reflectance_percent": {"450 nm": 34, "550 nm": 33, "633 nm": 46, "650 nm": 48}, "permittivity_at_633_nm": {"ε1": -2.6, "ε2": 6.8}, "dip_in_reflectance": {"wavelength_nm": 510, "reflectance_percent": 31}, "interband_ε2": {"0.5 eV": 47, "0.75 eV": 18, "1 eV": 11, "1.25 eV": 7.3, "1.5 eV": 6.8, "2 eV": 6.3, "3 eV": 7.9, "5 eV": 6.5}, "plasmonic_quality_−ε1/ε2_at_633_nm": 0.38, "colour_CIELAB": {"L*": 66, "a*": 10, "b*": 2, "C*": 11}, "sunlight_absorbed_by_an_opaque_piece_percent": 41, "daylight_through_a_10_nm_film_percent": 53, "width_of_hyperbolic_range_eV": 0.0, "absorption_of_a_small_sphere_in_water_um2_per_um3": {"400 to 700 nm": 26, "700 to 1350 nm": 9.9}, "mean_interband_ε2_from_800_to_2500_nm": 14}, "structure": {"cell": {"a": 3.338, "c": 17.234}, "sites": [["Sc", "1a", 0, 0, 0], ["Sc", "2g", 0, 0, 0.2046], ["Sc", "2g", 0, 0, 0.4104], ["Rh", "1d", 0.5, 0.5, 0.5], ["Ag", "2h", 0.5, 0.5, 0.1011], ["Ag", "2h", 0.5, 0.5, 0.307]], "relaxed_in": "r²SCAN", "starting_structure": "a calculated one from the Alexandria database"}, "ground_state": {"method": "r²SCAN", "program": "dft", "energy_above_hull_meV_per_atom": 11, "magnetic_order": "none"}, "notes_on_the_results": {"notes": ["The free electrons' plasma energy is 4.99 eV (5.3 across c and 4.3 along c). The plasmon is given for light polarised across c, where the crystal conducts best. That polarisation's ε₁ first rises through zero at 2.13 eV, but with an ε₂ of 6.3 that is too damped to count as a plasmon. The lowest zero that is sharp, or has little loss, is the plasmon at 11.37 eV.", "Up to 8 eV, the mean ε₂ of the transitions between bands has local peaks of 8.4 at 3.5 eV and 9.5 at 6.5 eV. For light polarised across c, the ε₂ of the transitions between bands is already over 1 at 0.3 eV, the lowest energy that is looked at, so no onset is given. A clear window, in which it stays under 1 just above the plasmon, is looked for only where the plasmon lies under 5 eV.", "At 633 nm, depending on the polarisation, it reflects 43% across c and 52% along c, a contrast of 9 points.", "Between 0.5 and 5 eV, a small sphere of it in water absorbs with its most prominent peak at 2.06 eV, where its cross-section for each volume is 31 μm² per μm³ and ε is −2.8 + 6.3i for the polarisation that absorbs most. By 5 eV that cross-section has risen further, to 58. The sphere's plasmon needs ε₁ near −3.5 and a small ε₂.", "From 4.45 eV to 4.63 eV, ε₁ is negative for one polarisation and positive for another, and that is the widest of several such stretches. But to count as hyperbolic it has to be larger in size than ε₂ in both, and no such range is 0.05 eV wide. Within that stretch it comes nearest at 4.52 eV, where ε is 0.77 + 7.9i across c and −0.58 + 8.1i along c."]}, "run_times": {"this_property": ["r²SCAN single point with independent-particle optics (10 atoms, 324 k-points, 162-point k-mesh for the optics, 164 bands, k·p interpolation between the k-points): 1.7 min on 4 vCPUs (AMD EPYC)."]}}